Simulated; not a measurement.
{"formula": "K6CdPb8", "space_group": "C2/m", "property": "band gap", "method": {"name": "HSE06, without phonons or spin–orbit coupling", "program": "dft", "known_error": "In our tests HSE06 closed several narrow gaps, of up to 0.3 eV, and an optical one of 0.75 eV. A zero can also be false where the real crystal has a lower symmetry."}, "caution": "Some of these results are doubtful; see the notes after them.", "values": {"band_gap_eV": 0.0, "band_gap_with_spin_orbit_eV": null}, "structure": {"cell": {"a": 29.041, "b": 7.019, "c": 18.799, "beta": 116.75}, "sites": [["K", "4i", 0.0147, 0, 0.2184], ["K", "4i", 0.0746, 0, 0.4458], ["K", "4i", 0.2263, 0, 0.5276], ["K", "4i", 0.2486, 0, 0.3093], ["K", "4i", 0.2889, 0, 0.0038], ["K", "4i", 0.3125, 0, 0.814], ["K", "4i", 0.4105, 0, 0.388], ["K", "4i", 0.423, 0, 0.1926], ["K", "4i", 0.4552, 0, 0.8688], ["Cd", "2a", 0, 0, 0], ["Cd", "4i", 0.1317, 0, 0.8877], ["Pb", "4i", 0.08, 0, 0.7026], ["Pb", "4i", 0.1095, 0, 0.1417], ["Pb", "4i", 0.1707, 0, 0.6623], ["Pb", "4i", 0.1873, 0, 0.0745], ["Pb", "4i", 0.346, 0, 0.5136], ["Pb", "4i", 0.4508, 0, 0.6599], ["Pb", "8j", 0.0851, 0.2429, 0.983], ["Pb", "8j", 0.1402, 0.2711, 0.3353], ["Pb", "8j", 0.186, 0.2349, 0.8079]], "relaxed_in": "r²SCAN", "starting_structure": "a calculated one from the Materials Project"}, "ground_state": {"method": "r²SCAN", "program": "dft", "energy_above_hull_meV_per_atom": 0, "band_gap_eV": 0.0, "band_gap_with_spin_orbit_eV": 0.0, "magnetic_order": "none"}, "notes_on_the_results": {"notes": ["The bands touch, cross or nearly do, so any gap is under 0.05 eV.", "The band edges aren't followed once the gap has closed, so how far the bands overlap or have crossed is unknown.", "With spin–orbit coupling a gap may open where bands touch or cross.", "HSE06 with spin–orbit coupling gave no result. By the plan of the DFT code, the quick way to the hybrid's levels with spin–orbit coupling needs more memory than this cell's run had here, and no run with more gave a result. Another build or program may need far less.", "The remaining notes are on the crystal's structure and ground state.", "The ground state's bands, in r²SCAN, touch or overlap only slightly, and that functional can close a real gap."]}, "run_times": {"this_property": ["HSE06 single point with band energies, 2 runs (45 atoms): 2.0 min (3 k-points, bands at 5 k-points) and 2.1 min (9 k-points, bands at 3 k-points) on 32 vCPUs (Intel Xeon).", "The DFT code, check of an input that wasn't run, unfinished: 1.7 min on 32 vCPUs (Intel Xeon).", "Together these used 3.1 vCPU-hours."]}}